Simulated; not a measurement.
{"formula": "RbNa3Pa4O12", "space_group": "Im-3", "property": "refractive index and optical absorption", "method": {"name": "r²SCAN with spin–orbit coupling, by independent particles, with the shift that would give HSE06's gap without the coupling, and without excitons, local fields or phonons", "program": "dft", "known_error": "In our tests it missed 15 measured gaps of compounds of Tl, Pb or Bi by 0.4 eV on average, mostly too low, and eight refractive indices were 4% too high."}, "notes": ["Each transition is smeared by 0.1 eV, which limits how well an onset is placed.", "r²SCAN misplaces the f levels of Pa, so the transitions from or to them are unreliable.", "The remaining notes are on the crystal's structure and ground state.", "Few compounds of Pa have been made, so a missing competing phase is likelier than usual.", "Where empty 5f levels set the gap, that in r²SCAN can be far narrower than a hybrid functional's, and we haven't tested it against measurement.", "With spin–orbit coupling a gap in r²SCAN is usually too narrow, so it needn't be nearer the real one than the gap without."], "values": {"refractive_index_at_long_wavelengths": 1.93, "electronic_permittivity": 3.74, "refractive_index_at_589_nm": 1.97, "abbe_number": 36, "onset_of_direct_absorption_at_1_per_μm_eV": 5.01, "onset_above_band_gap_eV": 0.6, "onset_of_direct_absorption_at_10_per_μm_eV": 5.67, "direct_absorption_at_589_nm_per_μm": 0, "efficiency_of_an_ideal_solar_cell_0.5_μm_thick_by_direct_absorption_percent": 0.0}, "structure": {"cell": {"a": 8.453}, "sites": [["Rb", "2a", 0, 0, 0], ["Na", "6b", 0, 0.5, 0.5], ["Pa", "8c", 0.25, 0.25, 0.25], ["O", "24g", 0, 0.2009, 0.2938]], "relaxed_in": "r²SCAN", "starting_structure": "a calculated one from the Alexandria database"}, "ground_state": {"method": "r²SCAN", "program": "dft", "energy_above_hull_meV_per_atom": 15, "magnetic_order": "none"}, "notes_on_the_results": {"notes": ["Every transition is moved up by 1.57 eV, which without the coupling would make the least direct gap 5.19 eV, as in HSE06. The coupling narrows r²SCAN's least direct gap by 0.63 eV, to 3.00 eV, which the shift makes 4.56 eV. It narrows r²SCAN's band gap by 0.60 eV, and the same change turns the 5.01 eV in HSE06 into 4.41 eV.", "Direct absorption that is under 1 per μm, but can still matter in a thick piece, begins at the least direct gap of 4.56 eV.", "Up to 12 eV, the mean ε₂, smoothed by 0.1 eV, has peaks of 5.1 at 7.5 eV and 5.4 at 9.3 eV.", "Without the coupling, by the same functional and shift, absorption would reach 1 per μm at 5.51 eV, which is 0.50 eV above its band gap of 5.01 eV; the index at 589 nm would be 1.98; the Abbe number would be 36.0; a film's efficiency would be 0.0%."]}, "run_times": {"this_property": ["r²SCAN single point (20 atoms, 32 k-points): 7 s on 4 vCPUs (Intel Xeon).", "HSE06 single point with band energies (20 atoms, 3×3×3 k-mesh, bands at 3 k-points): 79 s on 16 vCPUs (Intel Xeon).", "r²SCAN+SOC single point with band energies (20 atoms, 32 k-points, with a search for the band edges over many further k-points): 11 s on 16 vCPUs (AMD EPYC).", "r²SCAN+SOC single point with independent-particle optics (20 atoms, 4×4×4 k-mesh, 20×20×20 k-mesh for the optics, 224 empty bands): 2.1 h on 32 vCPUs (Intel Xeon).", "r²SCAN single point with independent-particle optics (20 atoms, 4×4×4 k-mesh, 20×20×20 k-mesh for the optics, 192 bands): 3.6 min on 16 vCPUs (Intel Xeon).", "r²SCAN single point with independent-particle optics (20 atoms, 4×4×4 k-mesh, 192 bands, k·p interpolation between the k-points): 94 s on 4 vCPUs (Intel Xeon).", "Together these used 67 vCPU-hours."]}}